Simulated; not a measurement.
{"series": "Core levels after adsorption of compounds of Mo on bare Cu(111)", "what_changes": "the ligands", "about": "These values are gathered from the members' own records, and the series may have further members that aren't given here. A pair of members is compared in the methods that have both. The methods disagree on it if two put it in opposite orders, each by more than any stated margin, and it's otherwise too close to tell if one is within that margin. Signs are counted likewise. A percentage is null where the mean size is within the margin. Agreement between methods doesn't show that they're right.", "quantities": [{"quantity": "Mo 3d5/2 binding energy from the Fermi level, in eV", "methods_and_checks": ["Plane-wave PAW DFT in VASP 6.6.1, as the difference of total energies with and without a core hole, corrected on a surface for the hole's periodic images. Each functional takes the same structure, which r²SCAN+rVV10 in our DFT code relaxed, mostly from a learned potential's proposal. Each element's binding energies are tied to one measured line, so the functionals' agreement on their size shows little, and it's their changes between members that test them. The runs have a frozen core, and on our test molecules r²SCAN's 2p shifts of Al, Si, P and S were on average 6 to 7% larger than all-electron PySCF's, by up to 0.6 eV, and some metals' were off by as large a share or more. A small shift whose initial- and final-state parts nearly cancel can be off by a larger one. A member with unlike atoms of an element gives the sort that its note names. Unless the quantity names an element, that atom can be of another element from one member to the next, as the one that binds comes first. Outside metals each face has its own zero, its vacuum level, so a change of binding energy between faces includes that of their potentials, and spectra wouldn't show it as it stands. Members can differ in their site and coverage, and their own records have the known errors."], "members": [{"member": "MoO2Cl2", "note": "3d5/2 of Mo in MoO2Cl2, bonded to 2 O and 2 Cl, and to 2 Cu of the surface; its own record has a doubt; its sort is unchecked against measurements", "r²SCAN": 229.57, "RPBE": 229.39, "PBEsol": 229.38}, {"member": "MoOCl4", "note": "3d5/2 of Mo in MoOCl4, bonded to O and 4 Cl, and to Cu of the surface; its sort is unchecked against measurements", "r²SCAN": 229.54, "RPBE": 229.38, "PBEsol": 229.35}, {"member": "MoCl5", "note": "3d5/2 of Mo in MoCl5, bonded to 5 Cl, and to 3 Cu of the surface; its own record has a doubt; its sort is unchecked against measurements", "r²SCAN": 228.62, "RPBE": 228.46, "PBEsol": 228.41}, {"member": "MoF6", "note": "3d5/2 of Mo in MoF6, bonded to 6 F; its own record has a doubt; its sort is unchecked against measurements", "r²SCAN": 229.99, "RPBE": 230.07, "PBEsol": 230.15}, {"member": "Mo(NtBu)2(NMe2)2", "note": "3d5/2 of Mo in Mo(NtBu)2(NMe2)2, bonded to 4 N; its sort is unchecked against measurements", "r²SCAN": 229.83, "RPBE": 229.67, "PBEsol": 229.61}], "agreement": {"margin": 0.1, "all methods": {"on_each_member's_sign": {"agree": 5, "disagree": 0}, "on_each_pair's_order": {"agree": 9, "disagree": 0, "too_close_to_tell": 1}}, "RPBE against r²SCAN": {"on_each_member's_sign": {"agree": 5, "disagree": 0}, "on_each_pair's_order": {"agree": 9, "disagree": 0, "too_close_to_tell": 1}, "mean_difference": -0.116, "mean_absolute_difference_as_percent_of_the_mean_size": 0.1, "mean_absolute_difference_in_changes_between_members_as_percent_of_their_mean_size": 17.2}, "PBEsol against r²SCAN": {"on_each_member's_sign": {"agree": 5, "disagree": 0}, "on_each_pair's_order": {"agree": 9, "disagree": 0, "too_close_to_tell": 1}, "mean_difference": -0.13, "mean_absolute_difference_as_percent_of_the_mean_size": 0.1, "mean_absolute_difference_in_changes_between_members_as_percent_of_their_mean_size": 25.7}}}, {"quantity": "shift of the named atom's line from the free molecule's, in eV", "methods_and_checks": ["Plane-wave PAW DFT in VASP 6.6.1, as the difference of total energies with and without a core hole, corrected on a surface for the hole's periodic images. Each functional takes the same structure, which r²SCAN+rVV10 in our DFT code relaxed, mostly from a learned potential's proposal. Each element's binding energies are tied to one measured line, so the functionals' agreement on their size shows little, and it's their changes between members that test them. The runs have a frozen core, and on our test molecules r²SCAN's 2p shifts of Al, Si, P and S were on average 6 to 7% larger than all-electron PySCF's, by up to 0.6 eV, and some metals' were off by as large a share or more. A small shift whose initial- and final-state parts nearly cancel can be off by a larger one. A member with unlike atoms of an element gives the sort that its note names. Unless the quantity names an element, that atom can be of another element from one member to the next, as the one that binds comes first. Outside metals each face has its own zero, its vacuum level, so a change of binding energy between faces includes that of their potentials, and spectra wouldn't show it as it stands. Members can differ in their site and coverage, and their own records have the known errors."], "members": [{"member": "MoO2Cl2", "note": "3d5/2 of Mo in MoO2Cl2, bonded to 2 O and 2 Cl, and to 2 Cu of the surface; counted from free MoO2Cl2's Mo bonded to 2 O and 2 Cl; its own record has a doubt; its sort is unchecked against measurements", "r²SCAN": -5.19, "RPBE": -5.15, "PBEsol": -4.84}, {"member": "MoOCl4", "note": "3d5/2 of Mo in MoOCl4, bonded to O and 4 Cl, and to Cu of the surface; counted from free MoOCl4's Mo bonded to O and 4 Cl; its sort is unchecked against measurements", "r²SCAN": -5.69, "RPBE": -5.57, "PBEsol": -5.26}, {"member": "MoF6", "note": "3d5/2 of Mo in MoF6, bonded to 6 F; counted from free MoF6's Mo bonded to 6 F; its own record has a doubt; its sort is unchecked against measurements", "r²SCAN": -8.83, "RPBE": -8.24, "PBEsol": -7.84}, {"member": "Mo(NtBu)2(NMe2)2", "note": "3d5/2 of Mo in Mo(NtBu)2(NMe2)2, bonded to 4 N; counted from free Mo(NtBu)2(NMe2)2's Mo bonded to 4 N; its sort is unchecked against measurements", "r²SCAN": -0.5, "RPBE": -0.59, "PBEsol": -0.31}], "agreement": {"margin": 0.1, "all methods": {"on_each_member's_sign": {"agree": 4, "disagree": 0}, "on_each_pair's_order": {"agree": 6, "disagree": 0}}, "RPBE against r²SCAN": {"on_each_member's_sign": {"agree": 4, "disagree": 0}, "on_each_pair's_order": {"agree": 6, "disagree": 0}, "mean_difference": 0.165, "mean_absolute_difference_as_percent_of_the_mean_size": 4.2, "mean_absolute_difference_in_changes_between_members_as_percent_of_their_mean_size": 8.3}, "PBEsol against r²SCAN": {"on_each_member's_sign": {"agree": 4, "disagree": 0}, "on_each_pair's_order": {"agree": 6, "disagree": 0}, "mean_difference": 0.49, "mean_absolute_difference_as_percent_of_the_mean_size": 9.7, "mean_absolute_difference_in_changes_between_members_as_percent_of_their_mean_size": 9.7}}}, {"quantity": "Cl 2p3/2 binding energy from the Fermi level, in eV", "methods_and_checks": ["Plane-wave PAW DFT in VASP 6.6.1, as the difference of total energies with and without a core hole, corrected on a surface for the hole's periodic images. Each functional takes the same structure, which r²SCAN+rVV10 in our DFT code relaxed, mostly from a learned potential's proposal. Each element's binding energies are tied to one measured line, so the functionals' agreement on their size shows little, and it's their changes between members that test them. The runs have a frozen core, and on our test molecules r²SCAN's 2p shifts of Al, Si, P and S were on average 6 to 7% larger than all-electron PySCF's, by up to 0.6 eV, and some metals' were off by as large a share or more. A small shift whose initial- and final-state parts nearly cancel can be off by a larger one. A member with unlike atoms of an element gives the sort that its note names. Unless the quantity names an element, that atom can be of another element from one member to the next, as the one that binds comes first. Outside metals each face has its own zero, its vacuum level, so a change of binding energy between faces includes that of their potentials, and spectra wouldn't show it as it stands. Members can differ in their site and coverage, and their own records have the known errors."], "members": [{"member": "MoO2Cl2", "note": "2p3/2 of Cl in MoO2Cl2, bonded to Mo, and to 2 Cu of the surface; its own record has a doubt; its sort is unchecked against measurements", "r²SCAN": 198.18, "RPBE": 198.23, "PBEsol": 198.26}, {"member": "MoOCl4", "note": "2p3/2 of Cl in MoOCl4, bonded to Mo, and to 2 Cu of the surface; its sort is unchecked against measurements", "r²SCAN": 198.76, "RPBE": 198.83, "PBEsol": 198.87}, {"member": "MoCl5", "note": "2p3/2 of Cl in MoCl5, bonded to Mo, and to 2 Cu of the surface; its sort is unchecked against measurements", "r²SCAN": 198.45, "RPBE": 198.52, "PBEsol": 198.55}], "agreement": {"margin": 0.1, "all methods": {"on_each_member's_sign": {"agree": 3, "disagree": 0}, "on_each_pair's_order": {"agree": 3, "disagree": 0}}, "RPBE against r²SCAN": {"on_each_member's_sign": {"agree": 3, "disagree": 0}, "on_each_pair's_order": {"agree": 3, "disagree": 0}, "mean_difference": 0.0633, "mean_absolute_difference_as_percent_of_the_mean_size": 0.0, "mean_absolute_difference_in_changes_between_members_as_percent_of_their_mean_size": 3.4}, "PBEsol against r²SCAN": {"on_each_member's_sign": {"agree": 3, "disagree": 0}, "on_each_pair's_order": {"agree": 3, "disagree": 0}, "mean_difference": 0.0967, "mean_absolute_difference_as_percent_of_the_mean_size": 0.0, "mean_absolute_difference_in_changes_between_members_as_percent_of_their_mean_size": 5.2}}}, {"quantity": "O 1s binding energy from the Fermi level, in eV", "methods_and_checks": ["Plane-wave PAW DFT in VASP 6.6.1, as the difference of total energies with and without a core hole, corrected on a surface for the hole's periodic images. Each functional takes the same structure, which r²SCAN+rVV10 in our DFT code relaxed, mostly from a learned potential's proposal. Each element's binding energies are tied to one measured line, so the functionals' agreement on their size shows little, and it's their changes between members that test them. The runs have a frozen core, and on our test molecules r²SCAN's 2p shifts of Al, Si, P and S were on average 6 to 7% larger than all-electron PySCF's, by up to 0.6 eV, and some metals' were off by as large a share or more. A small shift whose initial- and final-state parts nearly cancel can be off by a larger one. A member with unlike atoms of an element gives the sort that its note names. Unless the quantity names an element, that atom can be of another element from one member to the next, as the one that binds comes first. Outside metals each face has its own zero, its vacuum level, so a change of binding energy between faces includes that of their potentials, and spectra wouldn't show it as it stands. Members can differ in their site and coverage, and their own records have the known errors."], "members": [{"member": "MoO2Cl2", "note": "1s of O in MoO2Cl2, bonded to Mo, and to 2 Cu of the surface; its own record has a doubt; its sort is unchecked against measurements", "r²SCAN": 530.18, "RPBE": 530.21, "PBEsol": 530.41}, {"member": "MoOCl4", "note": "1s of O in MoOCl4, bonded to Mo; its own record has a doubt; its sort is unchecked against measurements", "r²SCAN": 530.89, "RPBE": 530.92, "PBEsol": 531.05}], "agreement": {"margin": 0.1, "all methods": {"on_each_member's_sign": {"agree": 2, "disagree": 0}, "on_each_pair's_order": {"agree": 1, "disagree": 0}}, "RPBE against r²SCAN": {"on_each_member's_sign": {"agree": 2, "disagree": 0}, "on_each_pair's_order": {"agree": 1, "disagree": 0}, "mean_difference": 0.03, "mean_absolute_difference_as_percent_of_the_mean_size": 0.0, "mean_absolute_difference_in_changes_between_members_as_percent_of_their_mean_size": 0.0}, "PBEsol against r²SCAN": {"on_each_member's_sign": {"agree": 2, "disagree": 0}, "on_each_pair's_order": {"agree": 1, "disagree": 0}, "mean_difference": 0.195, "mean_absolute_difference_as_percent_of_the_mean_size": 0.0, "mean_absolute_difference_in_changes_between_members_as_percent_of_their_mean_size": 9.9}}}, {"quantity": "shift from the substrate's own line, of a surface atom that the species has changed, in eV", "methods_and_checks": ["Plane-wave PAW DFT in VASP 6.6.1, as the difference of total energies with and without a core hole, corrected on a surface for the hole's periodic images. Each functional takes the same structure, which r²SCAN+rVV10 in our DFT code relaxed, mostly from a learned potential's proposal. Each element's binding energies are tied to one measured line, so the functionals' agreement on their size shows little, and it's their changes between members that test them. The runs have a frozen core, and on our test molecules r²SCAN's 2p shifts of Al, Si, P and S were on average 6 to 7% larger than all-electron PySCF's, by up to 0.6 eV, and some metals' were off by as large a share or more. A small shift whose initial- and final-state parts nearly cancel can be off by a larger one. A member with unlike atoms of an element gives the sort that its note names. Unless the quantity names an element, that atom can be of another element from one member to the next, as the one that binds comes first. Outside metals each face has its own zero, its vacuum level, so a change of binding energy between faces includes that of their potentials, and spectra wouldn't show it as it stands. Members can differ in their site and coverage, and their own records have the known errors."], "members": [{"member": "MoO2Cl2", "note": "2p3/2 of surface Cu bonded to 9 Cu, and to O of the species; its own record has a doubt; its sort is unchecked against measurements", "r²SCAN": -0.24, "RPBE": -0.25, "PBEsol": -0.25}, {"member": "MoOCl4", "note": "2p3/2 of surface Cu bonded to 9 Cu, and to Cl of the species; its sort is unchecked against measurements", "r²SCAN": -0.16, "RPBE": -0.17, "PBEsol": -0.17}, {"member": "MoCl5", "note": "2p3/2 of surface Cu bonded to 9 Cu, and to Cl and Mo of the species; its sort is unchecked against measurements", "r²SCAN": -0.08, "RPBE": -0.08, "PBEsol": -0.07}, {"member": "MoF6", "note": "2p3/2 of surface Cu bonded to 9 Cu, and to F of the species; its sort is unchecked against measurements", "r²SCAN": -0.37, "RPBE": -0.38, "PBEsol": -0.37}, {"member": "Mo(NtBu)2(NMe2)2", "note": "2p3/2 of surface Cu bonded to 9 Cu, and to N of the species; its sort is unchecked against measurements", "r²SCAN": -0.12, "RPBE": -0.13, "PBEsol": -0.12}], "agreement": {"margin": 0.1, "all methods": {"on_each_member's_sign": {"agree": 4, "disagree": 0, "too_close_to_tell": 1}, "on_each_pair's_order": {"agree": 6, "disagree": 0, "too_close_to_tell": 4}}, "RPBE against r²SCAN": {"on_each_member's_sign": {"agree": 4, "disagree": 0, "too_close_to_tell": 1}, "on_each_pair's_order": {"agree": 6, "disagree": 0, "too_close_to_tell": 4}, "mean_difference": -0.008, "mean_absolute_difference_as_percent_of_the_mean_size": 4.1, "mean_absolute_difference_in_changes_between_members_as_percent_of_their_mean_size": 2.9}, "PBEsol against r²SCAN": {"on_each_member's_sign": {"agree": 4, "disagree": 0, "too_close_to_tell": 1}, "on_each_pair's_order": {"agree": 6, "disagree": 0, "too_close_to_tell": 4}, "mean_difference": -0.002, "mean_absolute_difference_as_percent_of_the_mean_size": 3.1, "mean_absolute_difference_in_changes_between_members_as_percent_of_their_mean_size": 7.1}}}]}